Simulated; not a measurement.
{"formula": "Co2OF3", "space_group": "Imma", "property": "effective masses", "method": {"name": "r²SCAN+U without spin–orbit coupling or phonons, as the bare bands' conductivity masses, averaged over each edge's carriers at 300 K", "program": "The DFT code and BoltzTraP2 26.3.1"}, "notes": ["A carrier's mass is the harmonic mean over directions.", "The distance to the next band is the least at one k-point, among the states within 0.1 eV of the edge.", "A density-of-states mass is that of one band with both spins which would hold as many carriers.", "The moments are held in their order, which a real crystal may have lost at 300 K. Another order, even of nearly the same energy, can halve or double a heavy mass.", "These masses can depend strongly on the U, and with the same U two codes differed by a quarter in one of our tests. Real carriers in such a crystal may hop as small polarons, which are left out.", "Coordinates of k are in the reciprocal axes of the conventional cell.", "The remaining notes are on the crystal's structure and ground state.", "In our tests on five chlorides and bromides, the gap in r²SCAN with a U was up to 1.5 eV too narrow. We have tested no fluoride, whose gap may be several eV too narrow.", "r²SCAN+U can choose the wrong magnetic order, or give one to a crystal that really has none."], "caution": "Some of these results are doubtful; see the notes after them.", "values": {"electron_mass_mₑ": 6.6, "electron_masses_by_direction_mₑ": {"along c": 4.4, "along b": 6.8, "along a": 12}, "electron_density_of_states_mass_mₑ": 8.3, "effective_density_of_conduction_states_at_300_K_per_cm3": 6.1e+20, "conduction_bottom_at": "zone-boundary point k = (0.5, 0, 0.5)", "distance_to_the_next_conduction_band_of_its_spin_eV": 0.1, "distance_to_the_conduction_bottom_of_the_other_spin_eV": 2.24, "hole_mass_mₑ": 6.0, "hole_masses_by_direction_mₑ": {"along a": 3.1, "along c": 9.2, "along b": 14}, "hole_density_of_states_mass_mₑ": 9.8, "effective_density_of_valence_states_at_300_K_per_cm3": 7.8e+20, "valence_top_at": "zone-boundary point k = (0, 1, 0)", "distance_to_the_next_valence_band_of_its_spin_eV": 0.03, "distance_to_the_valence_top_of_the_other_spin_eV": 0.03}, "structure": {"cell": {"a": 6.226, "b": 6.732, "c": 6.33}, "sites": [["Co", "4c", 0.25, 0.25, 0.25], ["Co", "4e", 0, 0.25, 0.7144], ["O", "4e", 0, 0.25, 0.44], ["F", "4e", 0, 0.25, 0.0268], ["F", "8g", 0.25, 0.5563, 0.25]], "relaxed_in": "r²SCAN+U (U = 2.3 eV on Co)", "starting_structure": "a calculated one from the Materials Project"}, "ground_state": {"method": "r²SCAN+U", "program": "dft", "energy_above_hull_meV_per_atom": 60, "magnetic_order": "ferrimagnetic", "kind_of_order_is_decided_in_this_method": false}, "notes_on_the_results": {"notes": ["The gap of these bands, 1.24 eV, is well under HSE06's, 2.36, but HSE06 can overstate the gaps of such compounds, so either may be the nearer."], "on_the_method": {"known_error": "We have no test on magnets or on bands as narrow as its electrons' and holes', whose masses depend strongly on the functional and the U, and whose real carriers often hop as small polarons."}}, "run_times": {"this_property": ["r²SCAN+U single point with band energies, 5 runs (12 atoms, 288 k-points, spin-polarised): from 13 s (bands at 77 k-points) to 29 s (bands at 291 k-points) on 16 vCPUs (AMD EPYC), summing to 1.9 min.", "r²SCAN+U single point with band energies (12 atoms, 288 k-points, bands at 1 k-point, spin-polarised): 22 s on 4 vCPUs (AMD EPYC).", "BoltzTraP2, band interpolation and Boltzmann transport (12 atoms, 8 bands, 592 irreducible k-points): 12 s on 4 vCPUs (AMD EPYC).", "Together these used 33 vCPU-minutes."]}}